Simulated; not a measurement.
{"formula": "CaAg2Zn4", "space_group": "I4/mmm", "property": "Bader charges", "method": {"name": "r²SCAN, with Bader's analysis of the density", "program": "our DFT code", "known_error": "In our tests on over 100 crystals, our DFT code's and VASP's mean charges of an element differed by 0.01 e in the median, and by about 0.3 e at most, in perchlorates, where our DFT code's match a calculation with all the electrons."}, "notes": ["A Bader charge is not an oxidation state: in a salt it's usually smaller, and in an alloy it also counts how the atoms share the space.", "Our own script averages the atoms' charges, and gives any maximum of the density on a bond between two like atoms of a non-metal or metalloid to those atoms.", "Electrons between the atoms, as in an electride, count as an atom's unless the density has a maximum there."], "values": {"mean_charges_e": {"Ca": 1.36, "Ag": -0.37, "Zn": -0.15}, "mean_basin_volumes_Å3": {"Ca": 13.8, "Ag": 19.5, "Zn": 17.2}}, "structure": {"cell": {"a": 6.738, "c": 5.359}, "sites": [["Ca", "2a", 0, 0, 0], ["Ag", "4d", 0, 0.5, 0.25], ["Zn", "8h", 0.313, 0.313, 0]], "relaxed_in": "r²SCAN", "starting_structure": "a calculated one from the Alexandria database"}, "ground_state": {"method": "r²SCAN", "program": "our DFT code", "energy_above_hull_meV_per_atom": 41, "magnetic_order": "none"}, "run_times": {"this_property": ["Our DFT code, r²SCAN single point with Bader charges (7 atoms, 9×9×9 k-mesh): 16 s on 4 vCPUs (AMD EPYC)."]}}